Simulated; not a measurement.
{"formula": "CuAuS4", "space_group": "P2/c", "property": "band gap under pressure", "method": {"name": "r²SCAN, from cells of slightly less and more volume with the shape and atoms relaxed, at 0 K", "program": "dft", "known_error": "In our tests of r²SCAN on nine mostly stiff crystals without moments, the gap's dE/d ln V was on average 1.0 eV from the measured one and its dE/dP 7 meV per GPa, though a soft crystal's error per GPa can be many times that."}, "notes": ["The slopes leave out spin–orbit coupling, which can change them.", "The remaining notes are on the crystal's structure and ground state.", "r²SCAN puts Cu's and Ag's filled d levels too high, so such a compound's gap is typically 0.6 to 1.1 eV too narrow, and can close."], "structure": {"cell": {"a": 7.634, "b": 4.256, "c": 8.41, "beta": 123.22}, "sites": [["Cu", "2e", 0, 0.0489, 0.25], ["Au", "2b", 0.5, 0.5, 0], ["S", "4g", 0.1952, 0.3904, 0.1919], ["S", "4g", 0.2803, 0.1353, 0.0341]], "relaxed_in": "r²SCAN", "starting_structure": "a calculated one from the Alexandria database"}, "values": {"gap_slope_with_pressure_meV_per_GPa": -45.3, "gap_slope_with_log_volume_eV": 2.08, "least_direct_gap_slope_with_log_volume_eV": 1.63, "hydrostatic_bulk_modulus_GPa": 45.9}, "ground_state": {"method": "r²SCAN", "program": "dft", "energy_above_hull_meV_per_atom": 37, "band_gap_eV": 0.17, "band_gap_with_spin_orbit_eV": 0.19, "magnetic_order": "none"}, "notes_on_the_results": {"notes": ["With 1% less and more volume (steps of 0.01 in ln V), and the shape and atoms relaxed, the pressure changes by +0.47 and −0.45 GPa, which is a bulk modulus of 45.9 GPa. Each 1% of volume changes a by 0.06%, b by 0.89% and c by 0.04%, and the angles too.", "The r²SCAN gap changes by −21 meV when squeezed and by +21 meV when stretched, so dE/d ln V is 2.08 eV and dE/dP is −45.3 meV per GPa.", "The least direct gap changes by −17 meV when squeezed and by +16 meV when stretched, so its dE/d ln V is 1.63 eV and its dE/dP is −35.6 meV per GPa."]}, "run_times": {"this_property": ["r²SCAN relaxation in a fixed cell, 7 runs (12 atoms, 168 k-points): from 9 s (1 step) to 19 s (5 steps) on 16 vCPUs (AMD EPYC), summing to 1.7 min.", "r²SCAN single point with band energies, 3 runs (12 atoms, 96 k-points, bands at 194 k-points): 10 to 14 s each on 16 vCPUs (AMD EPYC), summing to 37 s.", "Together these used 37 vCPU-minutes."]}}